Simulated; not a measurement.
{"formula": "V6NiAu", "space_group": "Pm-3", "property": "altermagnetism and spin splitting", "method": {"name": "r²SCAN", "program": "dft", "known_error": "Its classing of a given order agreed with a second analysis for all 137 antiferromagnets in our tests, so it is as sure as the calculated order and structure."}, "notes": ["The values leave out spin–orbit coupling.", "The remaining notes are on the crystal's structure and ground state.", "r²SCAN can give a metal moments that are too large, or that the real one lacks, and can choose the wrong order."], "values": {"is_altermagnet": false, "largest_spin_moment_within_a_sphere_μB": 0.78}, "structure": {"cell": {"a": 4.769}, "sites": [["V", "6f", 0.242, 0, 0.5], ["Ni", "1a", 0, 0, 0], ["Au", "1b", 0.5, 0.5, 0.5]], "relaxed_in": "r²SCAN", "starting_structure": "a calculated one from the Open Quantum Materials Database"}, "ground_state": {"method": "r²SCAN", "program": "dft", "energy_above_hull_meV_per_atom": 32, "magnetic_order": "antiferromagnetic"}, "notes_on_the_results": {"notes": ["In the calculated order, spins are opposed in all of the V–V pairs at 2.31 Å and in all at 2.46 Å. The real crystal's pattern can be another.", "It isn't an altermagnet, since an inversion takes one spin's atoms to the other's, which makes the two spins' bands the same at every k-point. None of the orders that were searched is one."]}}